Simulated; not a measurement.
{"formula": "Fr2LiBiBr6", "space_group": "Fm-3m", "property": "Bader charges", "method": {"name": "r²SCAN+rVV10, with Bader's analysis of the density", "program": "our DFT code", "known_error": "In our tests on over 100 crystals, our DFT code's and VASP's mean charges of an element differed by 0.01 e in the median, and by about 0.3 e at most, in perchlorates, where our DFT code's match a calculation with all the electrons."}, "notes": ["A Bader charge is not an oxidation state: in a salt it's usually smaller, and in an alloy it also counts how the atoms share the space.", "Our own script averages the atoms' charges, and gives any maximum of the density on a bond between two like atoms of a non-metal or metalloid to those atoms.", "The values leave out spin–orbit coupling.", "The remaining notes are on the crystal's structure and ground state.", "Nearly all the compounds of Fr from which the hull is built are copies of like elements' compounds, so a missing competing phase is likelier than usual.", "Without spin–orbit coupling, the gap in r²SCAN+rVV10 of a compound of Pb, Bi or Po can be far wider than the real one, as it is in PbTe and Bi₂Te₃.", "With spin–orbit coupling a gap in r²SCAN+rVV10 is usually too narrow, so it needn't be nearer the real one than the gap without."], "values": {"mean_charges_e": {"Fr": 0.87, "Li": 0.91, "Bi": 1.54, "Br": -0.7}, "mean_basin_volumes_Å3": {"Fr": 43.1, "Li": 3.9, "Bi": 21.2, "Br": 38.8}}, "structure": {"cell": {"a": 11.126}, "sites": [["Fr", "8c", 0.25, 0.25, 0.25], ["Li", "4a", 0, 0, 0], ["Bi", "4b", 0.5, 0.5, 0.5], ["Br", "24e", 0.2444, 0, 0]], "relaxed_in": "r²SCAN+rVV10", "starting_structure": "a guess, made by putting other elements into another crystal's structure, with its cell estimated from like compounds, by learned potentials and a fit to DFT's volumes"}, "ground_state": {"method": "r²SCAN+rVV10", "program": "our DFT code", "energy_above_hull_meV_per_atom": 0, "magnetic_order": "none"}, "run_times": {"this_property": ["Our DFT code, r²SCAN+rVV10 single point with Bader charges (10 atoms, 5×5×5 k-mesh): 35 s on 4 vCPUs (Intel Xeon)."]}}